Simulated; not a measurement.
{"material": "Mo2SbS2", "space_group": "P2_1/m (11)", "method": "Plane-wave PAW DFT in our DFT code, on a perfect, fully ordered crystal, which may really be disordered, or stable only at another pressure or temperature. The main method, r²SCAN, relaxed it at 0 K within its space group, and searched its primitive cell for a lower electronic or magnetic state. Its Fermi surface is in r²SCAN, PBEsol, LAK (the meta-GGA of Lebeda, Aschebrock and Kümmel), HSE06 and r²SCAN with spin–orbit coupling, all from that structure and any moments, with no further search. Spin–orbit coupling is left out unless it's named. The interpolated bands were cut into sheets at a row of energies, for a thermal mean at 295 K, and Chambers's formula was summed over the electrons' semiclassical orbits on them, without magnetic breakdown. Except in any section on phonons, the scattering isn't calculated. Every state is assumed to have either the same mean free path λ or the same relaxation time, whose size then cancels from the weak-field Hall coefficient.", "definitions": "The Hall tensor R is that of E = (R B) × J, and is negative for electrons. Its mean is a third of its trace. The Hall density is 1/|eR|, from that mean, and counts the carriers only for a single round pocket. ρλ is the resistivity times an equal path, and its mean is that of the mean conductivity. The Hall mobility is the size of the mean R over the mean resistivity, so in an anisotropic metal it mixes directions. It's left out where the anisotropy is extreme, or puts it above the mobility for every choice of axes. The ballistic conductance is per area of the named plane. x lies along a, y in the plane of a and b, and z at right angles to both.", "tests": "Our tests, as shares of a Hall tensor's largest component (or of 0.5e-10 m³/C, if that is more), for assumed scattering: in the main method, finer meshes and sheets moved about 4,000 metals' tensors at 0 K by a median 0.3%, about one in 100 by over 10%, and the worst by 56%. Our own sum over the triangles stands in for the orbits where the usual sheets failed, where ρλ differs over tenfold between directions, or where the tensors at 0 and 295 K lie very far apart. In PBEsol, VASP with BoltzTraP2 repeated 131 cells of up to 8 atoms within a median 2.5% for equal paths and 5% for equal times, though a tenth were over about 20% off, and the worst 73%. The finer settings moved the mean transverse magnetoresistance at 100 T nm by a median 0.3% of itself and up to 20%, where it's over 0.001%. HSE06's k-mesh is twice as coarse as the others', and neither it nor the phonons' meshes were tested.", "lab_check": "Our Hall coefficients missed their lab check, which was fixed beforehand for equal paths. In 15 nonmagnetic compounds at room temperature, two of them silicides and none an aluminide, the main method's differed from the measured ones by a median 59%, with one sign wrong, and 5 of 14 elements' signs were wrong too. For equal times the compounds' differed by 57%, with no sign wrong. With the phonons' own scattering they differed by 39%, with no sign wrong, in the 14 that gave a value. Most of the measurements are of films or were read off figures, and three doubtful ones were left out. Other studies of three of our worst misses, which we looked for only afterwards, differ from those used by up to tenfold and lie nearer to ours, so these figures may overstate our errors up to twofold.", "doubts": ["Some of these results are doubtful; see the notes after them."], "with_the_phonons'_scattering": "Its phonons weren't calculated, so its stability is unchecked too.", "Hall_coefficient_at_295_K_for_assumed_scattering_1e-10_m3_C": {"r²SCAN": {"equal_mean_free_paths": {"xx": -3.07, "xz": 2.35, "yy": 12.0, "zx": 0.728, "zz": 3.73, "mean": 4.21}, "equal_relaxation_times": {"xx": -6.11, "xz": 2.58, "yy": 9.29, "zx": 1.24, "zz": 2.52, "mean": 1.9}}, "PBEsol": {"equal_mean_free_paths": {"xx": -2.59, "xz": 2.26, "yy": 12.4, "zx": 0.91, "zz": 3.12, "mean": 4.31}, "equal_relaxation_times": {"xx": -5.95, "xz": 2.36, "yy": 9.32, "zx": 1.29, "zz": 1.17, "mean": 1.51}}, "LAK": {"equal_mean_free_paths": {"xx": -3.39, "xz": 2.31, "yy": 12.4, "zx": 0.647, "zz": 4.03, "mean": 4.34}, "equal_relaxation_times": {"xx": -6.22, "xz": 2.53, "yy": 9.55, "zx": 1.19, "zz": 3.2, "mean": 2.18}}, "HSE06": {"equal_mean_free_paths": {"xx": -3.7, "xz": 2.74, "yy": 18.5, "zx": 1.24, "zz": 3.45, "mean": 6.07}, "equal_relaxation_times": {"xx": -6.53, "xz": 2.67, "yy": 11.9, "zx": 1.66, "zz": 1.68, "mean": 2.36}}, "r²SCAN with spin–orbit coupling": {"equal_mean_free_paths": {"xx": -3.15, "xz": 2.42, "yy": 12.2, "zx": 0.737, "zz": 3.79, "mean": 4.27}, "equal_relaxation_times": {"xx": -6.14, "xz": 2.6, "yy": 9.38, "zx": 1.22, "zz": 2.43, "mean": 1.89}}}, "its_mean_for_equal_paths": {"sign": "All 5 methods with a value have it positive, though they share that assumption.", "range_across_methods_1e-10_m3_C": 1.86, "as_percent_of_their_mean_size": 40.0}, "from_that_mean": {"r²SCAN": {"sign": "as of holes", "Hall_density_1e22_per_cm3": 1.48, "Hall_density_per_atom": 0.284, "Hall_mobility_for_each_nm_of_path_cm2_V_s": 1.51}, "PBEsol": {"sign": "as of holes", "Hall_density_1e22_per_cm3": 1.45, "Hall_density_per_atom": 0.278, "Hall_mobility_for_each_nm_of_path_cm2_V_s": 1.55}, "LAK": {"sign": "as of holes", "Hall_density_1e22_per_cm3": 1.44, "Hall_density_per_atom": 0.276, "Hall_mobility_for_each_nm_of_path_cm2_V_s": 1.54}, "HSE06": {"sign": "as of holes", "Hall_density_1e22_per_cm3": 1.03, "Hall_density_per_atom": 0.197, "Hall_mobility_for_each_nm_of_path_cm2_V_s": 2.07}, "r²SCAN with spin–orbit coupling": {"sign": "as of holes", "Hall_density_1e22_per_cm3": 1.46, "Hall_density_per_atom": 0.281, "Hall_mobility_for_each_nm_of_path_cm2_V_s": 1.52}}, "by_band_in_r²SCAN_for_equal_paths": {"about": "The bands near the Fermi level, upwards in energy, but for those with next to no part. Two that a screw axis sticks together on a face of the zone count as one.", "bands": [{"percent_of_the_conductivity": 100.0, "part_of_the_mean_Hall_coefficient_1e-10_m3_C": 4.21}]}, "magnetoresistance": {"about": "The rise of the resistivity in a field, in % and to no finer than 0.001, for equal paths. It depends only on the field times the path. A mean is over fields and currents along x, y and z. These values have no lab check.", "transverse_mean": {"r²SCAN": {"100 T nm": 0.77, "1000 T nm": 31.0}, "PBEsol": {"100 T nm": 0.84, "1000 T nm": 33.0}, "LAK": {"100 T nm": 0.72, "1000 T nm": 31.0}, "HSE06": {"100 T nm": 0.66, "1000 T nm": 30.0}, "r²SCAN with spin–orbit coupling": {"100 T nm": 0.69, "1000 T nm": 31.0}}, "longitudinal_mean": {"r²SCAN": {"100 T nm": 0.44, "1000 T nm": 15.0}, "PBEsol": {"100 T nm": 0.48, "1000 T nm": 15.0}, "LAK": {"100 T nm": 0.42, "1000 T nm": 15.0}, "HSE06": {"100 T nm": 0.39, "1000 T nm": 14.0}, "r²SCAN with spin–orbit coupling": {"100 T nm": 0.38, "1000 T nm": 15.0}}, "in_r²SCAN_at_100_T_nm": {"field along x": {"current along x": 0.65, "current along y": 0.15, "current along z": 1.8}, "field along y": {"current along x": 0.34, "current along y": 0.028, "current along z": 0.57}, "field along z": {"current along x": 1.6, "current along y": 0.17, "current along z": 0.65}}}, "Fermi_surface": {"r²SCAN": {"rho_lambda_1e-16_ohm_m2": {"xx": 73.5, "xz": -19.0, "yy": 13.5, "zx": -19.0, "zz": 59.4, "mean": 27.9}, "mean_speed_1e5_m_s": 4.12, "ballistic_conductance_1e15_S_m2": {"(001)": 0.175, "(100)": 0.159, "(010)": 0.424, "(110)": 0.387, "(101)": 0.186, "(011)": 0.402, "(111)": 0.367}}, "PBEsol": {"rho_lambda_1e-16_ohm_m2": {"xx": 72.1, "xz": -19.3, "yy": 13.6, "zx": -19.3, "zz": 56.6, "mean": 27.7}, "mean_speed_1e5_m_s": 3.92, "ballistic_conductance_1e15_S_m2": {"(001)": 0.181, "(100)": 0.164, "(010)": 0.42, "(110)": 0.386, "(101)": 0.192, "(011)": 0.4, "(111)": 0.367}}, "LAK": {"rho_lambda_1e-16_ohm_m2": {"xx": 75.2, "xz": -18.1, "yy": 13.4, "zx": -18.1, "zz": 60.4, "mean": 28.1}, "mean_speed_1e5_m_s": 4.13, "ballistic_conductance_1e15_S_m2": {"(001)": 0.172, "(100)": 0.155, "(010)": 0.425, "(110)": 0.388, "(101)": 0.181, "(011)": 0.403, "(111)": 0.365}}, "HSE06": {"rho_lambda_1e-16_ohm_m2": {"xx": 88.0, "xz": -23.6, "yy": 14.3, "zx": -23.6, "zz": 57.6, "mean": 29.3}, "mean_speed_1e5_m_s": 4.89, "ballistic_conductance_1e15_S_m2": {"(001)": 0.181, "(100)": 0.149, "(010)": 0.403, "(110)": 0.368, "(101)": 0.184, "(011)": 0.383, "(111)": 0.348}}, "r²SCAN with spin–orbit coupling": {"rho_lambda_1e-16_ohm_m2": {"xx": 74.6, "xz": -19.6, "yy": 13.5, "zx": -19.6, "zz": 59.9, "mean": 28.0}, "mean_speed_1e5_m_s": 4.07, "ballistic_conductance_1e15_S_m2": {"(001)": 0.174, "(100)": 0.159, "(010)": 0.423, "(110)": 0.387, "(101)": 0.185, "(011)": 0.401, "(111)": 0.366}}}, "at_0_K": {"Hall_coefficient_1e-10_m3_C": {"r²SCAN": {"equal_mean_free_paths": {"xx": -3.36, "xz": 2.68, "yy": 12.5, "zx": 0.998, "zz": 3.23, "mean": 4.12}, "equal_relaxation_times": {"xx": -6.03, "xz": 2.86, "yy": 9.55, "zx": 1.16, "zz": 3.7, "mean": 2.41}}}, "largest_change_of_a_component_with_finer_meshes_and_sheets_in_r²SCAN": {"equal_mean_free_paths": {"1e-10_m3_C": 0.033, "percent_of_the_largest_component": 0.3}, "equal_relaxation_times": {"1e-10_m3_C": 0.017, "percent_of_the_largest_component": 0.2}}}, "copper_calculated_likewise": {"Hall_coefficient_at_295_K_1e-10_m3_C": {"with_the_phonons'_scattering": {"r²SCAN": -0.399, "PBEsol": -0.389, "RPBE": -0.477}, "equal_mean_free_paths": {"r²SCAN": -0.357, "PBEsol": -0.358, "LAK": -0.35, "HSE06": -0.375}, "equal_relaxation_times": {"r²SCAN": -0.452, "PBEsol": -0.453, "LAK": -0.444, "HSE06": -0.472}}, "transverse_magnetoresistance_at_100_T_nm_percent": {"r²SCAN": 0.027, "PBEsol": 0.027, "LAK": 0.027, "HSE06": 0.028}}, "structure_in_r²SCAN": {"conventional_cell": {"lengths_A": [6.5534, 3.2037, 9.4993], "angles_deg": [90.0, 105.68, 90.0]}, "primitive_vectors_A": [[6.5534, 0.0, 0.0], [0.0, 3.2037, 0.0], [-2.5672, 0.0, 9.1459]], "fractional_sites": [["Mo", 0.1031, 0.25, 0.113], ["Mo", 0.8969, 0.75, 0.887], ["Mo", 0.3399, 0.25, 0.5208], ["Mo", 0.6601, 0.75, 0.4792], ["Sb", 0.0018, 0.25, 0.6614], ["Sb", 0.9982, 0.75, 0.3386], ["S", 0.4727, 0.25, 0.3113], ["S", 0.5273, 0.75, 0.6887], ["S", 0.7354, 0.25, 0.0053], ["S", 0.2646, 0.75, 0.9947]]}, "notes_on_the_results": {"doubts": ["In HSE06 the program warned of a possible lower state, with a gap or unpaired spins, though true metals can get that warning too. None was searched for.", "In r²SCAN its ρλ differs 6.4-fold between directions, so a polycrystal's Hall coefficient can lie far from this mean."]}, "run_times": ["r²SCAN relaxation of the crystal, with a search for lower electronic states, in our DFT code (10 atoms): 313 s on 32 vCPUs (Intel Xeon).", "r²SCAN Fermi sheets at 295 K, with their orbits in a magnetic field, in our DFT code (10 atoms): 49 s on 16 vCPUs (AMD EPYC).", "r²SCAN Fermi sheets at 0 K, with their orbits in a magnetic field, in our DFT code, 2 runs (10 atoms): 57 to 103 s each on 16 vCPUs (Intel Xeon).", "PBEsol Fermi sheets at 295 K, with their orbits in a magnetic field, in our DFT code (10 atoms): 63 s on 16 vCPUs (Intel Xeon).", "LAK Fermi sheets at 295 K, with their orbits in a magnetic field, in our DFT code (10 atoms): 102 s on 16 vCPUs (Intel Xeon).", "HSE06 Fermi sheets at 295 K, with their orbits in a magnetic field, in our DFT code (10 atoms): 176 s on 16 vCPUs (Intel Xeon).", "r²SCAN with spin–orbit coupling Fermi sheets at 295 K, with their orbits in a magnetic field, in our DFT code (10 atoms): 123 s on 16 vCPUs (AMD EPYC)."]}